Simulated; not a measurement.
{"formula": "CrF3", "space_group": "Pm-3m", "property": "band gap", "method": {"name": "HSE06, without phonons or spin–orbit coupling", "program": "dft", "known_error": "In our tests on 44 magnetic insulators of 3d metals, HSE06 missed the measured gap, mostly an edge of absorption, by 0.7 eV on average, and was usually too wide."}, "notes": ["Whether the gap is direct is judged in the zone of the magnetic cell, which is twice as large as the crystal's primitive cell and folds its bands.", "Excitations within a partly filled d shell can absorb light far below this gap.", "The remaining notes are on the crystal's structure and ground state.", "r²SCAN+U can choose the wrong magnetic order, or give one to a crystal that really has none."], "values": {"band_gap_eV": 5.03, "gap_type": "direct", "least_direct_gap_eV": 5.03, "sizes_of_the_largest_moments_within_atomic_spheres_μB": {"Cr": 2.42}}, "measured": ["Measured on CrF3 (rhombohedral VF3 type, R-3c): ordered moment 3 μB (for Cr, neutron diffraction).", "Measured on CrF3 (R-3c): ordered moment 3 μB (for Cr, 4.2 K)."], "structure": {"cell": {"a": 3.811}, "sites": [["Cr", "1a", 0, 0, 0], ["F", "3d", 0.5, 0, 0]], "relaxed_in": "r²SCAN+U (U = 1 eV on Cr)", "starting_structure": "a calculated one from the Alexandria database"}, "ground_state": {"method": "r²SCAN+U", "program": "dft", "energy_above_hull_meV_per_atom": 34, "band_gap_eV": 3.22, "magnetic_order": "antiferromagnetic"}, "notes_on_the_results": {"notes": ["The remaining notes are on the crystal's structure and ground state.", "The crystal lies 34 meV per atom above another structure of this formula, a measured one (COD 2102652) in space group R-3c."]}, "run_times": {"this_property": ["HSE06 single point (8 atoms, 4×4×4 k-mesh, spin-polarised): 7 s on 16 vCPUs (AMD EPYC)."]}}